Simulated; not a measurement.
{"formula": "Pb2Bi2Te5", "space_group": "P-3m1", "property": "lattice thermal conductivity", "of": {"temperature_K": 300}, "method": {"name": "the phonons' Boltzmann equation with three-phonon, four-phonon and isotope scattering but none by electrons, and wave-like tunnelling between branches, on forces from r²SCAN+rVV10", "program": "The DFT code, phono3py 4.13 and FourPhonon 1.3, with our own scripts for the force constants", "known_error": "In our test of r²SCAN+rVV10 near 300 K on 14 crystals of layers or chains, and none of molecules, it was typically a factor of 1.4 from the measured value, and mostly too high. None of those was a metal or a magnet, or held hydrogen."}, "notes": ["The crystal is taken as perfectly ordered, and any mixing of its elements on one kind of site, as in a solid solution, would usually lower the conductivity, and greatly if their masses differ widely.", "The conductivity is a mean over directions, for the perfect lattice as it is at 0 K, whether or not that survives to this temperature.", "The force constants were fitted to the forces in 100 randomly displaced supercells, without the long-range forces of Born charges, which need a gap.", "Across weak bonds the value is the least sure: in three layered crystals, other random supercells moved it by 11 to 24%, and the ratio of the best direction to the worst by up to 37%.", "The strongest bonds set the cubic forces' share, which says little of a loosely held atom.", "The carriers' medians are weighted by the heat that each mode carries, and that of the free path needn't be the product of the other two. These medians follow whichever modes still carry the heat, so more scattering can raise them.", "The carriers' speed along a direction is only its part that way, and the figures that name no direction are of the mean.", "Branches are counted from the lowest at each wavevector.", "The phonons' mesh has 867 wavevectors, and a listed mode's share of the heat is that of all its equivalent wavevectors together. The modes nearest Γ also stand for the longer waves that the mesh misses, so their shares, and those of the lowest frequencies, depend on the mesh. The four-phonon rates are sampled at random, so the lifetime and share of a mode that is scattered mostly that way can be far off.", "Tunnelling between branches is in the conductivity, and is left out of the shares of the heat and of the medians.", "An element's sites are numbered in the order in which the structure lists them.", "The heat capacity and the diffusivity too are the vibrations' alone.", "The supercells' electrons are smeared by 0.2 eV, which weakens any anomaly that comes from the Fermi surface.", "Wavevectors q are in the reciprocal axes of the conventional cell.", "The vibrations are calculated without spin–orbit coupling, which can shift them with such heavy atoms."], "caution": "The crystal's structure or ground state is in some doubt; see the notes after the results.", "values": {"conductivity_W_per_m_K": 1.5, "conductivity_by_axis_W_per_m_K": {"a": 1.9, "b": 1.9, "c": 0.7}, "isotopically_pure_conductivity_W_per_m_K": 1.5, "conductivity_in_100_nm_grains_W_per_m_K": 1.2, "conductivity_by_axis_within_one_100_nm_grain_W_per_m_K": {"a": 1.6, "b": 1.6, "c": 0.55}, "frequency_below_which_heat_is_carried_in_100_nm_grains_cm-1": {"50%": 33, "90%": 60}, "percent_of_heat_by_the_lowest_three_branches_in_100_nm_grains": 43, "lattice_thermal_diffusivity_mm2_per_s": 1.3, "isochoric_heat_capacity_MJ_per_m3_K": 1.16, "heat_carriers": {"median_free_path_nm": 17, "median_speed_km_per_s": 0.99, "median_lifetime_ps": 17, "percent_of_heat_capacity_that_carries_half_the_heat": 4.5}, "heat_carriers_along_the_best_direction": {"median_speed_km_per_s": 0.77, "median_lifetime_ps": 16, "percent_of_heat_capacity_that_carries_half_the_heat": 3.1}, "heat_carriers_along_the_worst_direction": {"median_speed_km_per_s": 0.6, "median_lifetime_ps": 19, "percent_of_heat_capacity_that_carries_half_the_heat": 1.3}, "frequency_below_which_heat_is_carried_cm-1": {"50%": 31, "90%": 53}, "percent_of_heat_by_frequency_cm-1": {"0 to 10": 8, "10 to 20": 16, "20 to 30": 23, "30 to 40": 29, "40 to 50": 12, "50 to 60": 4, "60 to 70": 1, "70 to 80": 0, "80 to 90": 1, "90 to 100": 1, "over 100": 5}, "percent_of_heat_by_branch": {"1": 19, "2": 15, "3": 15, "4": 9, "5": 8, "6": 8, "7 to 27": 26}, "modes_that_carry_the_most_heat": [{"branch": 3, "at": "q = (1/17, 0, 0)", "equivalent_wavevectors": 6, "frequency_cm-1": 14, "speed_km_per_s": 2.6, "lifetime_ps": 49, "percent_of_heat": 3.5}, {"branch": 1, "at": "q = (1/17, 0, 0)", "equivalent_wavevectors": 6, "frequency_cm-1": 7, "speed_km_per_s": 1.5, "lifetime_ps": 68, "percent_of_heat": 1.6}, {"branch": 2, "at": "q = (1/17, 0, 0)", "equivalent_wavevectors": 6, "frequency_cm-1": 7, "speed_km_per_s": 1.6, "lifetime_ps": 47, "percent_of_heat": 1.2}, {"branch": 6, "at": "q = (1/17, 1/17, 1/3)", "equivalent_wavevectors": 12, "frequency_cm-1": 28, "speed_km_per_s": 2.0, "lifetime_ps": 17, "percent_of_heat": 1.2}, {"branch": 7, "at": "q = (2/17, 1/17, 0)", "equivalent_wavevectors": 12, "frequency_cm-1": 35, "speed_km_per_s": 2.0, "lifetime_ps": 18, "percent_of_heat": 1.2}, {"branch": 2, "at": "q = (1/17, 1/17, 1/3)", "equivalent_wavevectors": 12, "frequency_cm-1": 14, "speed_km_per_s": 1.6, "lifetime_ps": 27, "percent_of_heat": 1.1}, {"branch": 2, "at": "q = (0, 1/17, 1/3)", "equivalent_wavevectors": 6, "frequency_cm-1": 9, "speed_km_per_s": 1.2, "lifetime_ps": 71, "percent_of_heat": 1.1}, {"branch": 1, "at": "q = (1/17, 0, 1/3)", "equivalent_wavevectors": 6, "frequency_cm-1": 9, "speed_km_per_s": 1.2, "lifetime_ps": 65, "percent_of_heat": 1.1}], "heat_capacity_weighted_anharmonic_linewidth_percent_of_frequency": 1.6, "cubic_forces_at_classical_thermal_displacements_percent_of_harmonic": 22, "four_phonon_percent_of_heat_carrying_phonons_scattering": 17, "tunnelling_percent_of_conductivity": 7}, "structure": {"cell": {"a": 4.455, "c": 18.454}, "sites": [["Pb", "2c", 0, 0, 0.3368], ["Bi", "2d", "1/3", "2/3", 0.1081], ["Te", "1a", 0, 0, 0], ["Te", "2d", "1/3", "2/3", 0.4227], ["Te", "2d", "1/3", "2/3", 0.8005]], "relaxed_in": "r²SCAN+rVV10", "starting_structure": "a calculated one from the Materials Project"}, "ground_state": {"method": "r²SCAN+rVV10", "program": "dft", "energy_above_hull_meV_per_atom": 68, "magnetic_order": "none"}, "notes_on_the_results": {"notes": ["In r²SCAN+rVV10 the crystal has no gap, or one of under 0.1 eV. Heat that electrons carry, which is most of a good metal's, is left out, and so is their scattering of phonons. In our test, InAs, InSb and black phosphorus, whose calculated gaps are under 0.1 eV, came within 13% of their measured conductivities. Cu, TiC and θ-TaN came within 15% of the lattice's part in published calculations that have that scattering, but W was 4 times as high. Al was about 2 to 3.5 times as high as published even without it. TiN, HfN, TaC and NbC, which were checked for their high values, were 4 to 9 times as high as published lattice parts.", "The conductivity would be 24% higher without four-phonon scattering, and 5% lower in the relaxation-time approximation.", "Our own correction for the longest sound waves, which phono3py's mesh samples poorly, gives 5% of the conductivity.", "The grains' walls are taken to scatter every phonon. The conductivity in grains includes 0.10 W/(m K) of tunnelling, which was calculated again with the walls' scattering added to the modes' widths. The values by axis within one grain include tunnelling.", "Tunnelling isn't calculated again for the mean values without four-phonon scattering and with one isotope of each element, but is held at 0.10 W/(m K).", "By the fitted force constants, the lowest optical mode at Γ is 23 cm⁻¹, moving the atoms mostly perpendicular to c, with 34% of its kinetic energy on Pb, 33% on Te (20% on Te2) and 33% on Bi; and the lowest mode of the waves that double the cell, at A, is 10 cm⁻¹, moving the atoms mostly perpendicular to c, with 44% of its kinetic energy on Bi, 42% on Te (23% on Te3 and 12% on Te1) and 14% on Pb. Under 40 cm⁻¹ the fit can be off by tens of cm⁻¹, and can hide a weak instability. A mode can be low because its atoms are heavy, so these shares needn't show which atom is held most loosely.", "A separate calculation of its harmonic spectrum, by frozen waves, found no imaginary mode at its own wavevectors.", "The remaining notes are on the crystal's structure and ground state.", "Another structure of this formula, one from Alexandria in space group P-3m1 too but with its atoms arranged differently, lies 60 meV per atom below the crystal.", "The ground state's bands, in r²SCAN+rVV10, touch or overlap only slightly, and that functional can close a real gap.", "Spin–orbit coupling takes the ground state's density of states at the Fermi level from 0.07 to 0.04 per eV per atom."]}, "run_times": {"this_property": ["Drawing of randomly displaced supercells: 1 s on 4 vCPUs (AMD EPYC).", "r²SCAN+rVV10 single point, 104 runs: from 16 s (27 atoms, 36 k-points) to 1.7 min (45 atoms, 24 k-points) on 16 vCPUs (AMD EPYC), summing to 66 min.", "phono3py and FourPhonon, phonon Boltzmann transport with three-phonon scattering and randomly sampled four-phonon processes, after a fit of force constants to given forces (9 atoms, 867 three-phonon q-points): 3.6 min on 16 vCPUs (AMD EPYC).", "Together these used 19 vCPU-hours."]}}